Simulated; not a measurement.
{"formula": "InAl11O17", "space_group": "P6_3/mmc", "property": "orbital make-up of the electronic states", "method": {"name": "r²SCAN, with Löwdin's projections of the states", "program": "our DFT code", "known_error": "In our tests on 61 crystals, our DFT code and VASP agreed within 0.05 eV on a centre and 1 point on a share nine times in ten, but another choice of orbitals often changes a share by 10 to 60% of itself, and typically moves a centre by 0.1 eV, or by 0.3 for an early metal's d and 0.7 for a metal's p."}, "notes": ["Our DFT code projects the states on free atoms' orbitals, made orthogonal by Löwdin's method, and our own script averages over energy, so counts and shares are approximate.", "A shell's centre is the mean energy of the middle 80% of its filled states, over all its element's atoms, and its marks are the means around their 10% and 90% points. Its count includes its share of the bonds, so a formally empty shell has one too.", "What a shell has below the lowest energy that is counted, as in the 2s bands of N, O and F, is left out, so its count can be short.", "Energies are from the valence-band top, and states are counted down to −12 eV, or −17 for In 5s. A shell may have gaps between its marks, so its centre is a mean and needn't be a level. Weight in a distant band can pull a mark far out, and the centre too.", "The shares of the highest filled and the lowest empty state are means over any states that are degenerate with them. Those within 0.3 eV can differ, since a flatter band nearby can outweigh that state.", "The rest of the states lies in shells that aren't named, such as most elements' outer s, or in no orbital, as between the atoms.", "These states are calculated without spin–orbit coupling, which would split In 5p.", "The remaining notes are on the crystal's structure and ground state.", "The gap in r²SCAN is typically 20 to 30% too narrow, by our tests."], "values": {"filled_shells": {"In 5s": {"electrons_per_atom": 1.8, "centre_eV": -1.21, "lower_mark_eV": -4.4, "upper_mark_eV": 0.0}, "In 5p": {"electrons_per_atom": 0.4, "centre_eV": -3.05, "lower_mark_eV": -5.0, "upper_mark_eV": -2.1}, "Al 3p": {"electrons_per_atom": 0.7, "centre_eV": -5.2, "lower_mark_eV": -7.2, "upper_mark_eV": -3.1}, "O 2p": {"electrons_per_atom": 5.2, "centre_eV": -4.08, "lower_mark_eV": -7.0, "upper_mark_eV": -2.0}}, "shares_within_0.3_eV_of_the_valence_band_top_percent": {"In 5s": 61, "O 2p": 36, "Al 3p": 1, "the rest": 2}, "shares_within_0.3_eV_of_the_conduction_band_bottom_percent": {"In 5p": 74, "O 2p": 9, "Al 3p": 8, "In 5s": 1, "the rest": 9}, "shares_of_the_highest_filled_state_percent": {"In 5s": 61, "O 2p": 36, "Al 3p": 1, "the rest": 2}, "shares_of_the_lowest_empty_state_percent": {"In 5p": 74, "O 2p": 9, "Al 3p": 8, "the rest": 9}}, "structure": {"cell": {"a": 5.597, "c": 22.855}, "sites": [["In", "2c", "1/3", "2/3", 0.25], ["Al", "2a", 0, 0, 0], ["Al", "4f", "1/3", "2/3", 0.5247], ["Al", "4f", "1/3", "2/3", 0.6752], ["Al", "12k", 0.1673, 0.3346, 0.1053], ["O", "2d", "1/3", "2/3", 0.75], ["O", "4e", 0, 0, 0.1396], ["O", "4f", "1/3", "2/3", 0.0548], ["O", "12k", 0.157, 0.314, 0.5491], ["O", "12k", 0.4985, 0.997, 0.1436]], "relaxed_in": "r²SCAN", "starting_structure": "a calculated one from the Materials Project"}, "ground_state": {"method": "r²SCAN", "program": "our DFT code", "energy_above_hull_meV_per_atom": 38, "magnetic_order": "none"}, "run_times": {"this_property": ["Our DFT code, r²SCAN single point with density of states (58 atoms, 75 k-points, 432-point k-mesh for the density of states): 46 s on 16 vCPUs (AMD EPYC)."]}}